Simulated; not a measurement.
{"formula": "La2MgAu4Ge3", "space_group": "P-4m2", "property": "Mössbauer parameters", "of": {"nucleus": "197Au"}, "method": {"name": "r²SCAN", "program": "dft", "known_error": "Those of linear gold(I) were 11 to 38% too small, and those of square-planar gold(III) up to 1.9 mm/s off, most of all where the measured one is near zero."}, "notes": ["Spin–orbit coupling is left out, which can move the gradients at and beside Au. In our tests it moved some heavy elements' by next to nothing, and Bi's in Bi₂Se₃ by over half.", "The line was fitted to shifts from −1.47 to +2.45 mm/s, so one outside that range may be further off."], "values": {"sites": {"Au1": {"isomer_shift_mm_per_s": null, "quadrupole_splitting_mm_per_s": -1.42, "Vzz_1e21_V_per_m2": -13.4, "asymmetry": 0, "Vzz_axis": "along c"}, "Au2": {"isomer_shift_mm_per_s": null, "quadrupole_splitting_mm_per_s": -1.04, "Vzz_1e21_V_per_m2": -9.78, "asymmetry": 0, "Vzz_axis": "along c"}, "Au3": {"isomer_shift_mm_per_s": null, "quadrupole_splitting_mm_per_s": 1.12, "Vzz_1e21_V_per_m2": 10.5, "asymmetry": 0.06, "Vzz_axis": "at right angles to c"}}}, "structure": {"cell": {"a": 4.392, "c": 11.025}, "sites": [["La", "2g", 0, 0.5, 0.2668], ["Mg", "1a", 0, 0, 0], ["Au", "1c", 0.5, 0.5, 0.5], ["Au", "1d", 0, 0, 0.5], ["Au", "2g", 0, 0.5, 0.8629], ["Ge", "1b", 0.5, 0.5, 0], ["Ge", "2g", 0, 0.5, 0.635]], "relaxed_in": "r²SCAN", "starting_structure": "a calculated one from the Alexandria database"}, "ground_state": {"method": "r²SCAN", "program": "dft", "energy_above_hull_meV_per_atom": 31, "magnetic_order": "none"}, "notes_on_the_results": {"notes": ["The parameters are for atoms at rest. Velocities are for the γ ray of 77.3 keV. The splitting has the sign of eQVzz, for the ground level's tabulated quadrupole moment Q of +547 mb (Stone, IAEA, INDC(NDS)-0833, 2021). A site's number counts its element's sites in the structure's order.", "At Au1 the isomer shift comes out as +2.12 mm/s.", "At Au2 the isomer shift comes out as +2.09 mm/s.", "At Au3 the isomer shift comes out as +4.36 mm/s.", "By Löwdin's projections in the DFT code, Au1's d orbitals hold 9.60 electrons, and dxy + dx²−y² − (dxz + dyz)/2 − dz² is +0.05, with z along the axis of Vzz; Au2's d orbitals hold 9.60 electrons, and dxy + dx²−y² − (dxz + dyz)/2 − dz² is +0.04, with z along the axis of Vzz; Au3's d orbitals hold 9.61 electrons, and dxy + dx²−y² − (dxz + dyz)/2 − dz² is −0.04, with z along the axis of Vzz. These counts move charge from anions to cations, so they compare only between sites with like neighbours, and to about 0.03 electron. A positive imbalance makes Vzz more positive, but uneven p orbitals, which aren't counted, often outweigh it.", "The isomer shift is against a source in Pt, from the density at the nucleus by a straight line that is fitted to the measured shifts of 12 sites. It misses those by nearly a fifth of their range, so the shift isn't given as a value."]}, "run_times": {"this_property": ["r²SCAN single point with electric field gradients (10 atoms, 1,960 k-points): 3.6 min on 4 vCPUs (Intel Xeon).", "r²SCAN single point with electric field gradients on a coarser k-mesh as a check (10 atoms, 800 k-points): 64 s on 4 vCPUs (Intel Xeon).", "r²SCAN single point (10 atoms, 384 k-points): 49 s on 4 vCPUs (AMD EPYC).", "Together these used 22 vCPU-minutes."]}}